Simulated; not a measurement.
{"formula": "BiUTe", "space_group": "P4/nmm", "property": "magnetic ground state among collinear orders", "method": {"name": "r²SCAN+rVV10", "program": "dft", "known_error": "On compounds of Ce, Yb and the actinides in our tests, it told rightly whether a magnet has a net moment or is an antiferromagnet in 29 of 41, and gave moments to 30 of 43 that have no magnetic order."}, "notes": ["The moments are spins alone, and a site's is that within a sphere whose radius is about 0.4 of its atom's shortest bond.", "The values with spin–orbit coupling rest on a further run, with no atom moved and the spins started along c. All the others leave it out.", "The polarisation is averaged over about 0.1 eV.", "A partly filled 5f shell has several states in r²SCAN, and a calculation can end in one that is up to 0.1 eV per atom above the lowest, with another gap and another ranking of the magnetic orders. In our tests, r²SCAN's volumes for metals with moments on uranium ran from 4% too small to 7% too large.", "The moments on uranium are the spins alone, without the orbital moment, which opposes the spin and is usually as large or larger. The real moments on uranium, and their order, may be quite different, and in many such metals they vanish.", "DFT can miss strong correlation in the 5f bands of uranium, so the real states at the Fermi level may be quite different.", "r²SCAN+rVV10 can give a metal moments that are too large, or that the real one lacks, and can choose the wrong order."], "caution": "Some of these results are doubtful; see the notes after them.", "structure": {"origin_choice": 2, "cell": {"a": 4.423, "c": 9.37}, "sites": [["Bi", "2a", 0.75, 0.25, 0], ["U", "2c", 0.25, 0.25, 0.281], ["Te", "2c", 0.25, 0.25, 0.6287]], "relaxed_in": "r²SCAN+rVV10", "starting_structure": "a calculated one from the Materials Project"}, "values": {"magnetic_order": "ferromagnetic", "kind_of_order_is_decided_in_this_method": false, "net_moment_μB_per_formula_unit": 2.9, "magnetisation_T": 0.37, "site_moments_μB": {"U": 2.72, "Te": -0.06}, "spin_polarisation_at_fermi_level_percent": 73, "with_spin_orbit": {"sizes_of_spin_moments_μB": {"U": 2.56}, "net_spin_moment_μB_per_formula_unit": 2.67}, "without_it_on_the_same_k_points": {"sizes_of_spin_moments_μB": {"U": 2.69}, "net_spin_moment_μB_per_formula_unit": 2.76}, "list_of_orders": [{"order": "parallel spins", "energy_meV_per_magnetic_atom": 0}, {"order": "spins opposed in none of the U–U pairs at 4.42 Å, all at 5.16 Å, none at 6.12 Å and none at 6.26 Å", "energy_meV_per_magnetic_atom": 2.5}, {"order": "spins opposed in none of the U–U pairs at 4.42 Å, none at 5.16 Å, all at 6.12 Å and none at 6.26 Å", "energy_meV_per_magnetic_atom": 9.9}, {"order": "spins opposed in half of the U–U pairs at 4.42 Å, 1/4 at 5.16 Å, 1/4 at 6.12 Å and half at 6.26 Å", "energy_meV_per_magnetic_atom": 10.2}, {"order": "spins opposed in half of the U–U pairs at 4.42 Å, half at 5.16 Å, half at 6.12 Å and all at 6.26 Å", "energy_meV_per_magnetic_atom": 11.2}]}, "measured": ["Measured: saturation moment per atom 0.7333 μB (single crystal, along c, 2 K, VSM magnetisation against field)."], "ground_state": {"method": "r²SCAN+rVV10", "program": "dft", "energy_above_hull_meV_per_atom": 0}, "notes_on_the_results": {"notes": ["By their coarse meshes of k-points, the list's energies can be several meV off.", "The magnetic order is undecided, since the lowest states are too close to rank with confidence. One of them has opposed spins and no net moment, and the values are for another. The pairs that Te bridges at over 140° are U–Te–U at 6.26 Å (150°).", "This is the lowest state found from eight collinear starts. The list's distances and energies, per U, are from rougher runs with fewer k-points, on the structure relaxed from parallel spins. With the full k-points, and relaxed only where that promised a gain, the best other state lies 1.9 meV per U higher. The list leaves out further states, from +14.2 up."]}}